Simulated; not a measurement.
{"fragment": "Al(CH3)2", "formula": "AlC2H6", "covered_by": "PF3*, 3 in the cell, or 3.2 a nm²", "face": "NiAl(110)", "about": "Part of a network of reactions for the thermal atomic layer deposition of NiAl on itself. The slab was cut from the crystal at rev-vdW-DF2's lattice (a = 2.881 Å), and is 6.2 Å thick, with its lowest 50% of atoms held and Al and Ni outermost. In rev-vdW-DF2 it had the lowest surface energy of 8 endings of 5 low-index faces that aren't polar, each in its smallest cell, at chemical potentials midway between those of the film's equilibria with its two neighbouring solids. In rev-vdW-DF2's tests of this slab with Cl, CO and an adatom, a finer k-mesh than the energies' moved an energy of adsorption by up to 0.02 eV (1.2%), a wider cell (where the site was the same) by 0.01 eV (1.1%), and more held layers by 0.04 eV (2.9%), where the percentages are of those energies' mean size.", "method": "Plane-wave PAW DFT in our DFT code. rev-vdW-DF2 made the structures and vibrations, from starts that learned potentials proposed, and r²SCAN+rVV10, optB88-vdW and RPBE are single points on those structures. optB88-vdW is close kin to rev-vdW-DF2, so their agreement shows little. RPBE has no dispersion, so it binds large fragments too weakly, to the slab and to each other. A star marks what is adsorbed. Energies are electronic, with no zero-point energy unless they say so. PET-MAD ran with D3 dispersion. The slab is Al32Ni32, with its lowest 32 atoms held, in a cell of 0.94 nm² by 22.5 Å, with a dipole correction. Its k-mesh is 2×2 shifted for structures and 3×3 for energies, which are extrapolated from a Gaussian smearing of 0.2 eV. Each energy had a search for lower electronic states. rev-vdW-DF2's also tested for a magnet, and the other methods have spin only where it found one. In a bond or a structure the slab's atoms are marked (s) and the layer's (l), and z is from the slab's highest atom under the layer alone. Atoms count as bonded within 1.22 times the sum of their covalent radii plus 0.1 Å, and hollows of different stacking aren't told apart. Wavenumbers are with the slab held still, so by the reduced mass the stretch of a bond to one of its atoms is too low, by up to about half where that atom is much the lighter. The layer is held still too, so the stretch of a heavy atom's bond to one of its light atoms can be several times too low. The layer's copies are spectators, and whatever the equation names is added to them. Every structure has that same count, which stay whole on the slab but are arranged anew, and its energy is taken against the layer alone, as its own search arranged it, which needn't be the lowest way. What is added can squeeze the spectators into the rest of a small cell, which can cost more than on a wide face at this coverage. Only a metal atom that is added, bare or in a complex, may bond to spectators, and not if one of its ligands is their like. Any other bond to one counts as another species, and so as another step. Whether such a layer would form, or last at a process's temperature, isn't tested here.", "the_layer_alone_in_rev-vdW-DF2": {"copies_by_their_bonds": {"P to 1 Ni": 3}}, "known_errors": ["Against 9 binding energies of H, O and small molecules on Ru, Rh and Ir, derived from measurements, the mean absolute error was 0.33 eV (29% of the mean size) in rev-vdW-DF2, 0.49 (43%) in r²SCAN+rVV10, 0.33 (29%) in optB88-vdW and 0.29 (25%) in RPBE. In rev-vdW-DF2, all of them were too strong. RPBE's error is mostly that of NH₃ and two alkanes, which it binds too weakly or not at all. In rev-vdW-DF2, 7 differences between them of over 0.2 eV (0.61 on average) were 25% off, and 100% had the right sign. So rev-vdW-DF2 missed our pass mark (0.2 eV and 25%, with differences under 50% off and 85% right in sign). Trends between faces are barely tested. No measured case had a halogen, a precursor or a large ligand, or was on Mo or a compound.", "In all 26 whole reactions that were checked against tabulated enthalpies (of metal halides, carbonyls and RuO₄), all four methods put the way from the gaseous precursor to the film too far uphill, by a mean 1.6 to 1.9 eV a molecule (47% to 57% of the mean size). Their spread doesn't show this error, and how it's shared among the steps is unknown.", "That check is of clean faces. Among spectators only two values were checked, water's binding among O on Ru and CO's barrier to burning among O on Rh (with 0.44 of a layer, against the measured 0.5), and the mean absolute error was 0.18 eV (20% of the mean size) in rev-vdW-DF2, 0.33 (37%) in r²SCAN+rVV10, 0.18 (21%) in optB88-vdW and 0.27 (30%) in RPBE. These are too few for a pass.", "A lower arrangement may exist. A fragment that is no step's reactant has seldom had such a start.", "Of 161 random states and tops on covered faces, a search twice as long from another seed found one lower by over 0.1 eV for 29 (18%), by 1.12 eV at most, and only a higher one for 25. It found one for 1 of the 2 that had none.", "In 14 random cases with no spin in the narrower cells, VASP's r²SCAN+rVV10 gave the saddles' heights over their two ends within 0.008 eV of this program's on average (1.0% of their mean size), and 0.04 eV at worst."], "search": "The learned potential PET-MAD relaxed 72 starts, and then 32 changes to the lowest. Some were set aside, as a spectator broke up (18 starts). Another learned potential relaxed the lowest again. DFT relaxed 5 of the proposed structures.", "reaction": "Al(solid) + 2 CH4(g) → Al(CH3)2* + H2(g)", "its_energy_eV": {"covered": {"rev-vdW-DF2": 0.38, "r²SCAN+rVV10": 0.32, "optB88-vdW": 0.17, "RPBE": 1.39, "range": "1.22 eV, 216% of their mean size (0.21 eV without RPBE)", "signs": "agree"}, "clean": {"rev-vdW-DF2": 0.21, "r²SCAN+rVV10": 0.18, "optB88-vdW": 0.07, "RPBE": 0.82}}, "rise_from_the_clean_face_eV": {"rev-vdW-DF2": 0.17, "r²SCAN+rVV10": 0.15, "optB88-vdW": 0.11, "RPBE": 0.57, "range": "0.46 eV, 184% of their mean size (0.06 eV without RPBE)", "signs": "agree"}, "in_rev-vdW-DF2": {"bonded": "Al to 2 Al and 2 Ni", "bonded_on_the_clean_face": "Al to 2 Al and 2 Ni", "bonds_to_the_slab_Å": {"Al1–Ni(s)": [2.46, 2.71], "Al1–Al(s)": [2.9, 2.99]}, "own_bonds_Å": {"Al1–C2": 1.97, "C2–H3": 1.1, "C2–H4": 1.1, "C2–H5": 1.09, "Al1–C6": 1.98, "C6–H7": 1.1, "C6–H8": 1.1, "C6–H9": 1.1}, "bader_charge_e": 0.56, "bader_charges_e": {"Al1": 1.95, "C2": -0.71, "H3": 0.01, "H4": 0.01, "H5": -0.0, "C6": -0.71, "H7": 0.01, "H8": 0.01, "H9": -0.01}, "work_function_eV": {"the_layer_alone": 5.2, "with_it": 5.07}, "wavenumbers_cm-1": "70 89 110 131 153 158 206 230 261 552 571 576 621 643 712 1155 1168 1382 1392 1401 1416 2924 2928 2994 2998 3035 3068", "to_the_nearest_spectators_Å": ["H5–F(l) 2.29", "H9–F(l) 2.39", "Al1–F(l) 3.45"], "structure_Å": "Al1 0.00 0.00 1.93; C2 -1.26 0.83 3.20; H3 -1.88 0.04 3.67; H4 -0.64 1.27 3.99; H5 -1.92 1.62 2.82; C6 1.44 -0.81 3.02; H7 1.72 -0.01 3.72; H8 1.01 -1.63 3.62; H9 2.37 -1.16 2.56; Al(s) -1.93 1.00 -0.13; Al(s) 1.48 -1.42 -0.12; Ni(s) 0.57 0.92 -0.28; Ni(s) -0.99 -1.28 -0.24; F(l) -4.12 2.26 2.96; F(l) 3.24 -3.33 3.06; F(l) -1.60 -2.88 2.93"}, "run_times": ["a search for a fragment's layers with the learned potential PET-MAD (96 atoms): 1,125 s on 16 vCPUs (AMD EPYC).", "anneals by molecular dynamics, and relaxations with a learned potential, and not DFT (76 atoms): 105 s on one shared H100.", "relaxations with a learned potential, and not DFT, 2 runs (76 to 85 atoms): 1 to 2 s each on one shared H100.", "rev-vdW-DF2 relaxation of a slab in our DFT code, 9 runs (76 to 85 atoms): 41 to 114 s each on 16 vCPUs (AMD EPYC, Intel Xeon).", "rev-vdW-DF2 single point on a slab in our DFT code, with a search for lower electronic states, 4 runs (76 to 85 atoms): 24 to 224 s each on 16 vCPUs (AMD EPYC, Intel Xeon).", "a search for a fragment's poses with the learned potential PET-MAD (73 atoms): 445 s on 16 vCPUs (AMD EPYC).", "a search for a fragment's poses among spectators with the learned potential PET-MAD (85 atoms): 350 s on 16 vCPUs (Intel Xeon).", "r²SCAN+rVV10 single point on a slab in our DFT code, with a search for lower electronic states, 2 runs (76 to 85 atoms): 70 to 180 s each on 16 vCPUs (AMD EPYC, Intel Xeon).", "optB88-vdW single point on a slab in our DFT code, with a search for lower electronic states, 2 runs (76 to 85 atoms): 23 to 31 s each on 16 vCPUs (AMD EPYC).", "RPBE single point on a slab in our DFT code, with a search for lower electronic states, 2 runs (76 to 85 atoms): 19 to 31 s each on 16 vCPUs (AMD EPYC).", "rev-vdW-DF2 force constants of an adsorbate by finite differences in our DFT code, 2 runs (85 atoms): 262 to 1,007 s each on 16 vCPUs (AMD EPYC, Intel Xeon)."]}